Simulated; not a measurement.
{"formula": "Ti4SnTe8", "space_group": "R-3m", "property": "electric field gradients and quadrupole couplings", "method": {"name": "r²SCAN+rVV10", "program": "dft", "known_error": "In our tests on 74 crystals, none a known magnet or with a U, 83 quadrupole couplings lay typically 10% from the measured ones, but small ones can be far off, and in four salts with nearly degenerate d orbitals Fe's Mössbauer splittings were mostly 1.6 to 3 times too large."}, "notes": ["The gradients are for atoms at rest. Vzz is the tensor's principal value of largest size. A coupling is the size of eQVzz/h, for the isotope's tabulated quadrupole moment Q (Stone, IAEA, INDC(NDS)-0833, 2021). A site's number counts its element's sites in the structure's order.", "Spin–orbit coupling is left out, which can move the gradients at and beside Sn and Te. In our tests it moved some heavy elements' by next to nothing, and Bi's in Bi₂Se₃ by over half.", "The gradients are those of the magnetic state, whose order, uneven filling of the orbitals or slight distortion can give a site a gradient or an asymmetry that the structure's symmetry forbids. Where it makes a site's atoms differ, the largest is given. An NQR line leaves out the hyperfine field of that order, which would split it.", "The remaining notes are on the crystal's structure and ground state.", "r²SCAN+rVV10 can give a metal moments that are too large, or that the real one lacks, and can choose the wrong order."], "caution": "Some of these results are doubtful; see the notes after them.", "values": {"sites": {"Ti1": {"Vzz_1e21_V_per_m2": -2.29, "asymmetry": 0.0, "Vzz_axis": "along c", "isotope": "49Ti", "quadrupole_coupling_size_MHz": 13.7, "highest_NQR_line_MHz": 2.93}, "Ti2": {"Vzz_1e21_V_per_m2": -2.75, "asymmetry": 0.16, "Vzz_axis": "along c", "isotope": "49Ti", "quadrupole_coupling_size_MHz": 16.4, "highest_NQR_line_MHz": 3.52}, "Sn": {"Vzz_1e21_V_per_m2": -2.06, "asymmetry": 0.0}, "Te1": {"Vzz_1e21_V_per_m2": -10.9, "asymmetry": 0.0}, "Te2": {"Vzz_1e21_V_per_m2": 12.0, "asymmetry": 0.66}}}, "structure": {"cell": {"a": 7.724, "c": 22.218}, "sites": [["Ti", "3a", 0, 0, 0], ["Ti", "9e", 0.5, 0, 0], ["Sn", "3b", 0, 0, 0.5], ["Te", "6c", 0, 0, 0.2577], ["Te", "18h", 0.1645, 0.8355, 0.0756]], "relaxed_in": "r²SCAN+rVV10", "starting_structure": "a calculated one from the Alexandria database"}, "ground_state": {"method": "r²SCAN+rVV10", "program": "dft", "energy_above_hull_meV_per_atom": 64, "magnetic_order": "ferromagnetic", "kind_of_order_is_decided_in_this_method": false}, "notes_on_the_results": {"notes": ["At Ti1, a coarser mesh of k-points changes the gradient by 5%.", "At Sn, Te1 and Te2, a coarser mesh of k-points may change the gradient by up to a quarter, or by 0.04 × 10²¹ V/m² where it is small.", "The remaining notes are on the crystal's structure and ground state.", "The magnetic order is undecided, since the lowest states are too close to rank with confidence."]}, "run_times": {"this_property": ["r²SCAN+rVV10 single point with electric field gradients, 2 runs (13 atoms, spin-polarised): 42 s (245 k-points) and 81 s (675 k-points) on 16 vCPUs (AMD EPYC)."]}}